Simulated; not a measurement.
{"formula": "SrCaSn2O6", "space_group": "Pmn2_1", "property": "Raman spectrum", "method": {"name": "harmonic modes at Γ, from force constants, Born charges and Raman tensors by perturbation theory in r²SCAN, with Placzek's formula for a powder's areas at 532 nm and 300 K, off resonance", "program": "The DFT code, with our own scripts for the modes, their symmetries and their areas", "known_error": "In our tests on 40 insulators, half of 110 measured Raman lines were met within 1.4%, and nine in ten within 7%; the line of largest area was the one that is measured strongest in 8 of 10 crystals (whose spectra we took from memory), and no efficiency was set against a measured one."}, "notes": ["Strongest means of largest area. Widths aren't calculated, and a narrow line may stand taller.", "Only a few kinds of bond are examined in naming a mode's motion, so it may also stretch others.", "Polar modes are given at their transverse frequencies, with only the Raman area that is scattered within about 15 cm⁻¹ of those. Their longitudinal and oblique waves scatter at other frequencies, and are left out of the lines, the total and the shares.", "The values leave out spin–orbit coupling.", "The remaining notes are on the crystal's structure and ground state.", "The gap in r²SCAN is typically 20 to 30% too narrow, by our tests."], "caution": "Some of these results are doubtful; see the notes after them.", "structure": {"cell": {"a": 7.989, "b": 5.718, "c": 5.622}, "sites": [["Sr", "2a", 0, 0.218, 0], ["Ca", "2a", 0, 0.698, 0.4785], ["Sn", "4b", 0.2493, 0.7526, 0.9925], ["O", "2a", 0, 0.2821, 0.5675], ["O", "2a", 0, 0.7719, 0.8938], ["O", "4b", 0.2009, 0.9524, 0.2926], ["O", "4b", 0.2068, 0.4676, 0.2087]], "relaxed_in": "r²SCAN", "starting_structure": "a calculated one from the Open Quantum Materials Database"}, "values": {"lines_allowed_by_symmetry": 57, "strongest_line_cm-1": 314, "strongest_line_percent_of_area": 35, "strongest_line_efficiency_1e-9_per_cm_per_sr": 56, "total_efficiency_1e-9_per_cm_per_sr": 160, "lines": [{"frequency_cm-1": 98, "symmetry": "A2", "area_percent_of_strongest": "<1", "kinetic_energy_and_motion": "Sn 35%, Sr 27%, O 26%"}, {"frequency_cm-1": 111, "symmetry": "A1", "area_percent_of_strongest": 7, "kinetic_energy_and_motion": "Sr 83%"}, {"frequency_cm-1": 119, "symmetry": "B1", "area_percent_of_strongest": "<1", "kinetic_energy_and_motion": "Sn 63%, O 30%"}, {"frequency_cm-1": 121, "symmetry": "B2", "area_percent_of_strongest": "<1", "kinetic_energy_and_motion": "Sr 77%, Sn 16%"}, {"frequency_cm-1": 129, "symmetry": "A1", "area_percent_of_strongest": 4, "kinetic_energy_and_motion": "O 72%, Ca 18%"}, {"frequency_cm-1": 141, "symmetry": "A2", "area_percent_of_strongest": "<1", "kinetic_energy_and_motion": "Sn 42%, Sr 42%"}, {"frequency_cm-1": 153, "symmetry": "B1", "area_percent_of_strongest": "<1", "kinetic_energy_and_motion": "Sr 43%, Sn 27%, O 15%"}, {"frequency_cm-1": 156, "symmetry": "A2", "area_percent_of_strongest": "<1", "kinetic_energy_and_motion": "Sn 91%"}, {"frequency_cm-1": 158, "symmetry": "B1", "area_percent_of_strongest": 2, "kinetic_energy_and_motion": "Ca 48%, Sr 34%"}, {"frequency_cm-1": 160, "symmetry": "B2", "area_percent_of_strongest": "<1", "kinetic_energy_and_motion": "Sr 39%, Ca 30%, Sn 24%"}, {"frequency_cm-1": 162, "symmetry": "A1", "area_percent_of_strongest": 13, "kinetic_energy_and_motion": "Ca 50%, Sn 25%, Sr 19%"}, {"frequency_cm-1": 165, "symmetry": "A2", "area_percent_of_strongest": 3, "kinetic_energy_and_motion": "O 75%, Sr 17%"}, {"frequency_cm-1": 168, "symmetry": "B2", "area_percent_of_strongest": 1, "kinetic_energy_and_motion": "Sr 46%, Ca 37%"}, {"frequency_cm-1": 173, "symmetry": "A1", "area_percent_of_strongest": 3, "kinetic_energy_and_motion": "Sr 44%, Ca 26%, O 16%"}, {"frequency_cm-1": 187, "symmetry": "B2", "area_percent_of_strongest": 6, "kinetic_energy_and_motion": "O 76%, Ca 17%"}, {"frequency_cm-1": 201, "symmetry": "A2", "area_percent_of_strongest": 3, "kinetic_energy_and_motion": "Ca 66%, O 24%"}, {"frequency_cm-1": 211, "symmetry": "B2", "area_percent_of_strongest": "<1", "kinetic_energy_and_motion": "Sn 65%, O 28%"}, {"frequency_cm-1": 218, "symmetry": "B2", "area_percent_of_strongest": 1, "kinetic_energy_and_motion": "Ca 62%, O 27%"}, {"frequency_cm-1": 226, "symmetry": "A1", "area_percent_of_strongest": 9, "kinetic_energy_and_motion": "Ca 46%, O 35%"}, {"frequency_cm-1": 227, "symmetry": "A2", "area_percent_of_strongest": 1, "kinetic_energy_and_motion": "O 86%"}, {"frequency_cm-1": 242, "symmetry": "B1", "area_percent_of_strongest": 1, "kinetic_energy_and_motion": "Sn 59%, O 38%"}, {"frequency_cm-1": 244, "symmetry": "A1", "area_percent_of_strongest": 4, "kinetic_energy_and_motion": "Sn 60%, O 37%"}, {"frequency_cm-1": 249, "symmetry": "A1", "area_percent_of_strongest": 19, "kinetic_energy_and_motion": "O 63%, Ca 20%, Sn 16%"}, {"frequency_cm-1": 255, "symmetry": "B2", "area_percent_of_strongest": 2, "kinetic_energy_and_motion": "O 88%"}, {"frequency_cm-1": 262, "symmetry": "A2", "area_percent_of_strongest": "<1", "kinetic_energy_and_motion": "Sn 86%"}, {"frequency_cm-1": 263, "symmetry": "B1", "area_percent_of_strongest": 5, "kinetic_energy_and_motion": "Sn 59%, O 32%"}, {"frequency_cm-1": 266, "symmetry": "A1", "area_percent_of_strongest": 37, "kinetic_energy_and_motion": "O 70%, Sn 24%"}, {"frequency_cm-1": 271, "symmetry": "A1", "area_percent_of_strongest": 10, "kinetic_energy_and_motion": "O 56%, Sn 29%"}, {"frequency_cm-1": 288, "symmetry": "B2", "area_percent_of_strongest": "<1", "kinetic_energy_and_motion": "O 51%, Sn 31%"}, {"frequency_cm-1": 291, "symmetry": "B1", "area_percent_of_strongest": "<1", "kinetic_energy_and_motion": "O 86%"}, {"frequency_cm-1": 294, "symmetry": "B2", "area_percent_of_strongest": "<1", "kinetic_energy_and_motion": "Sn 42%, O 37%, Ca 15%"}, {"frequency_cm-1": 314, "symmetry": "A1", "area_percent_of_strongest": 100, "kinetic_energy_and_motion": "O 94%"}, {"frequency_cm-1": 327, "symmetry": "A2", "area_percent_of_strongest": 5, "kinetic_energy_and_motion": "O 86%"}, {"frequency_cm-1": 342, "symmetry": "B2", "area_percent_of_strongest": "<1", "kinetic_energy_and_motion": "O 96%"}, {"frequency_cm-1": 344, "symmetry": "A2", "area_percent_of_strongest": "<1", "kinetic_energy_and_motion": "O 83%"}, {"frequency_cm-1": 348, "symmetry": "A1", "area_percent_of_strongest": "<1", "kinetic_energy_and_motion": "O 60%, Sn 34%"}, {"frequency_cm-1": 349, "symmetry": "B1", "area_percent_of_strongest": "<1", "kinetic_energy_and_motion": "O 78%, Sn 21%"}, {"frequency_cm-1": 364, "symmetry": "A1", "area_percent_of_strongest": "<1", "kinetic_energy_and_motion": "O 77%, Sn 20%"}, {"frequency_cm-1": 388, "symmetry": "A1", "area_percent_of_strongest": 11, "kinetic_energy_and_motion": "O 93%"}, {"frequency_cm-1": 399, "symmetry": "B2", "area_percent_of_strongest": 1, "kinetic_energy_and_motion": "O 97%"}, {"frequency_cm-1": 406, "symmetry": "B2", "area_percent_of_strongest": "<1", "kinetic_energy_and_motion": "O 83%, Sn 15%"}, {"frequency_cm-1": 416, "symmetry": "B1", "area_percent_of_strongest": 8, "kinetic_energy_and_motion": "O 100%"}, {"frequency_cm-1": 424, "symmetry": "A1", "area_percent_of_strongest": 10, "kinetic_energy_and_motion": "O 100%"}, {"frequency_cm-1": 451, "symmetry": "B2", "area_percent_of_strongest": "<1", "kinetic_energy_and_motion": "O 99%"}, {"frequency_cm-1": 470, "symmetry": "B2", "area_percent_of_strongest": "<1", "kinetic_energy_and_motion": "O 82%, Sn 17%"}, {"frequency_cm-1": 495, "symmetry": "A2", "area_percent_of_strongest": 1, "kinetic_energy_and_motion": "O 100%; stretches Sn–O"}, {"frequency_cm-1": 499, "symmetry": "B1", "area_percent_of_strongest": 4, "kinetic_energy_and_motion": "O 100%; stretches Sn–O"}, {"frequency_cm-1": 503, "symmetry": "A1", "area_percent_of_strongest": "<1", "kinetic_energy_and_motion": "O 100%; stretches Sn–O"}, {"frequency_cm-1": 610, "symmetry": "B1", "area_percent_of_strongest": "<1", "kinetic_energy_and_motion": "O 95%; stretches Sn–O"}, {"frequency_cm-1": 614, "symmetry": "A2", "area_percent_of_strongest": "<1", "kinetic_energy_and_motion": "O 95%; stretches Sn–O"}, {"frequency_cm-1": 615, "symmetry": "B2", "area_percent_of_strongest": "<1", "kinetic_energy_and_motion": "O 95%; stretches Sn–O"}, {"frequency_cm-1": 627, "symmetry": "B1", "area_percent_of_strongest": "<1", "kinetic_energy_and_motion": "O 95%; stretches Sn–O"}, {"frequency_cm-1": 628, "symmetry": "A2", "area_percent_of_strongest": "<1", "kinetic_energy_and_motion": "O 95%; stretches Sn–O"}, {"frequency_cm-1": 638, "symmetry": "A1", "area_percent_of_strongest": "<1", "kinetic_energy_and_motion": "O 96%; stretches Sn–O"}, {"frequency_cm-1": 690, "symmetry": "A2", "area_percent_of_strongest": 5, "kinetic_energy_and_motion": "O 98%; stretches Sn–O"}, {"frequency_cm-1": 718, "symmetry": "B2", "area_percent_of_strongest": "<1", "kinetic_energy_and_motion": "O 100%; stretches Sn–O"}, {"frequency_cm-1": 737, "symmetry": "B1", "area_percent_of_strongest": "<1", "kinetic_energy_and_motion": "O 100%; stretches Sn–O"}], "optical_modes_by_where_symmetry_allows_them": {"Raman": "13A2", "Raman and infrared": "16A1 + 12B1 + 16B2"}, "mean_electronic_permittivity": 3.97}, "ground_state": {"method": "r²SCAN", "program": "dft", "energy_above_hull_meV_per_atom": 10, "magnetic_order": "none"}, "notes_on_the_results": {"notes": ["In the vibration at 314 cm⁻¹, with the largest move of an atom taken as 0.1 Å, the first-order changes of length include +0.01 to +0.02 Å for Sn–O (2.06 to 2.07 Å long), −0.09 to +0.11 Å for Ca–O (2.37 to 2.84 Å long, and changing most at 2.43) and −0.09 to +0.09 Å for Sr–O (2.46 to 2.83 Å long, and changing most at 2.62).", "For the three strongest lines, the sites with at least 15% of the kinetic energy are: O4 (29%), O1 (24%), O2 (22%) and O3 (20%) in the A1 line at 314 cm⁻¹; Sn (24%), O2 (23%), O1 (19%) and O3 (16%) in the A1 line at 266 cm⁻¹; O2 (40%), Ca (20%) and Sn (16%) in the A1 line at 249 cm⁻¹. An element's sites are numbered in the structure's order.", "With a least direct gap of only 2.99 eV in r²SCAN, the Raman strengths are rough, and in our test a gap of 1.2 eV gave ZnO the wrong strongest line. They grow fast as a gap narrows, so any error in the gap shows in them, and a laser of 2.33 eV that is near the real gap, or above it, gives other strengths, by resonance.", "A separate calculation of its harmonic spectrum, by frozen waves, found no imaginary mode at its own wavevectors."]}, "run_times": {"this_property": ["r²SCAN DFPT Γ-point phonons, permittivity and Born charges with their ground state (20 atoms, 72 k-points, further k-points of its own for the field's response): 88 s on 16 vCPUs (Intel Xeon).", "r²SCAN DFPT Raman tensors and χ⁽²⁾ with their ground state (20 atoms, 48 k-points, further k-points of its own for the field's response): 4.1 min on 16 vCPUs (Intel Xeon).", "Together these used 89 vCPU-minutes."]}}